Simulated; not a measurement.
{"formula": "LiIn", "space_group": "Fd-3m", "property": "the elastic constants, and the bulk, shear and Young's moduli", "method": {"name": "small strains, starting from the crystal as relaxed in optB88-vdW", "program": "VASP 6.6.1", "run_in": "optB88-vdW", "as_run": ["VASP strained the relaxed crystal, in optB88-vdW."], "in_general": "The cell is strained slightly along each independent direction, its atoms are relaxed, and the elastic constants are read from the stresses, in the ground state's own method and magnetic order. The moduli are Hill's means for a dense polycrystal at 0 K. They say how a perfect crystal gives at first, and nothing of when it yields or breaks. Our DFT code, VASP or ABINIT gives the forces and stresses, and our own scripts fit the constants to them. Outside our DFT code they also relax the atoms, and they correct VASP's stress for its cutoff."}, "notes": ["VASP strained the relaxed crystal, in optB88-vdW."], "caution": "Some of these results are doubtful; see the notes after them.", "values": {"bulk_modulus_in_GPa": 33, "shear_modulus_in_GPa": 8, "Young's_modulus_in_GPa": 22}, "structure": {"origin_choice": 2, "cell": {"a": 6.878}, "sites": [["Li", "8a", 0.125, 0.125, 0.125], ["In", "8b", 0.375, 0.375, 0.375]], "relaxed_in": "optB88-vdW", "starting_structure": "a measured one from the Crystallography Open Database"}, "notes_on_the_results": {"notes": ["Elastic constants in GPa (atoms relaxed under strains of about 2%): C₁₁ = 34.1, C₁₂ = 33.1, C₄₄ = 24.2.", "A polycrystal, by Hill's mean: bulk modulus 33.4 GPa, shear modulus 8.0 GPa, Young's modulus 22.3 GPa, Poisson's ratio 0.39. The crystal is so anisotropic that the mean is only a rough guide, since Reuss's and Voigt's bounds put the shear modulus between 1.3 and 14.7 GPa."]}, "run_times": {"this_calculation": ["The learned potential PET-OMat, finite-difference Hessian to precondition DFT's relaxation, 2 runs (4 atoms): 11 s each on 4 vCPUs (AMD EPYC).", "VASP, optB88-vdW relaxation in a fixed cell for the elastic constants, 2 runs (4 atoms, 15×15×15 k-mesh, 3 steps): 4.4 to 5.0 min each on 16 vCPUs (AMD EPYC).", "Together these used 2.5 vCPU-hours."]}}